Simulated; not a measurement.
{"formula": "Mg2Rh3O8", "space_group": "C2/m", "property": "altermagnetism and spin splitting", "method": {"name": "r²SCAN", "program": "dft", "known_error": "Its classing of a given order agreed with a second analysis for all 137 antiferromagnets in our tests, so it is as sure as the calculated order and structure."}, "notes": ["These values belong to the calculated collinear order, which may well not be the real one, and another order would have others.", "The remaining notes are on the crystal's structure and ground state.", "Without a U, r²SCAN can turn an insulating oxide or halide with moments into a metal.", "r²SCAN can give a metal moments that are too large, or that the real one lacks, and can choose the wrong order."], "caution": "The crystal's structure or ground state is in some doubt; see the notes after the results.", "structure": {"cell": {"a": 9.676, "b": 5.94, "c": 5.183, "beta": 100.89}, "sites": [["Mg", "4i", 0.2902, 0, 0.9195], ["Rh", "2a", 0, 0, 0], ["Rh", "4h", 0, 0.2563, 0.5], ["O", "4i", 0.1016, 0, 0.3723], ["O", "4i", 0.3943, 0, 0.6202], ["O", "8j", 0.121, 0.2298, 0.8602]], "relaxed_in": "r²SCAN", "starting_structure": "a calculated one from the Alexandria database"}, "values": {"is_altermagnet": false, "largest_spin_moment_within_a_sphere_μB": 0.53}, "ground_state": {"method": "r²SCAN", "program": "dft", "energy_above_hull_meV_per_atom": 106, "magnetic_order": "antiferromagnetic", "kind_of_order_is_decided_in_this_method": false}, "notes_on_the_results": {"notes": ["In the calculated order, spins are parallel out to 3.05 Å, and opposed in all of the Rh2–Rh2 pairs at 4.84 Å and in none of the Rh1–Rh2 pairs at 5.12 Å. An element's sites are numbered as they come in the structure. The real crystal's pattern can be another.", "It isn't an altermagnet, since a translation takes one spin's atoms to the other's, which makes the two spins' bands the same at every k-point. None of the orders that were searched is one.", "The remaining notes are on the crystal's structure and ground state.", "Another structure of this formula, one built by analogy in space group P6_3mc, lies 36 meV per atom below the crystal.", "The magnetic order is undecided, since the lowest states are too close to rank with confidence.", "The ground state leaves out spin–orbit coupling, which is strong on Rh, and can change or remove the moments, and with them the order and any gap."]}}